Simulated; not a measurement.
{"formula": "Ga2Sn2S5", "space_group": "Pna2_1", "property": "orbital make-up of the electronic states", "method": {"name": "r²SCAN, with Löwdin's projections of the states", "program": "our DFT code", "known_error": "In our tests on 61 crystals, our DFT code and VASP agreed within 0.05 eV on a centre and 1 point on a share nine times in ten, but another choice of orbitals often changes a share by 10 to 60% of itself, and typically moves a centre by 0.1 eV, or by 0.3 for an early metal's d and 0.7 for a metal's p."}, "notes": ["Our DFT code projects the states on free atoms' orbitals, made orthogonal by Löwdin's method, and our own script averages over energy, so counts and shares are approximate.", "A shell's centre is the mean energy of the middle 80% of its filled states, over all its element's atoms, and its marks are the means around their 10% and 90% points. Its count includes its share of the bonds, so a formally empty shell has one too.", "Energies are from the valence-band top, and states are counted down to −17 eV. A shell may have gaps between its marks, so its centre is a mean and needn't be a level. Weight in a distant band can pull a mark far out, and the centre too.", "The shares of the highest filled and the lowest empty state are means over any states that are degenerate with them. Those within 0.3 eV can differ, since a flatter band nearby can outweigh that state.", "The rest of the states lies in shells that aren't named, such as most elements' outer s, or in no orbital, as between the atoms.", "These states are calculated without spin–orbit coupling, which would split Sn 5p.", "The remaining notes are on the crystal's structure and ground state.", "The gap in r²SCAN is typically 20 to 30% too narrow, by our tests."], "values": {"filled_shells": {"Ga 4s": {"electrons_per_atom": 1.0, "centre_eV": -7.98, "lower_mark_eV": -13.8, "upper_mark_eV": -4.7}, "Ga 4p": {"electrons_per_atom": 1.7, "centre_eV": null, "lower_mark_eV": null, "upper_mark_eV": -2.2}, "Sn 5s": {"electrons_per_atom": 1.8, "centre_eV": -5.24, "lower_mark_eV": -8.6, "upper_mark_eV": -0.5}, "Sn 5p": {"electrons_per_atom": 1.7, "centre_eV": null, "lower_mark_eV": null, "upper_mark_eV": -1.0}, "S 3p": {"electrons_per_atom": 4.6, "centre_eV": -2.83, "lower_mark_eV": -6.1, "upper_mark_eV": -1.0}}, "shares_within_0.3_eV_of_the_valence_band_top_percent": {"S 3p": 60, "Sn 5s": 28, "Sn 5p": 9, "Ga 4p": 1, "the rest": 2}, "shares_within_0.3_eV_of_the_conduction_band_bottom_percent": {"Sn 5p": 56, "S 3p": 15, "Sn 5s": 7, "Ga 4p": 5, "Ga 4s": 3, "the rest": 14}, "shares_of_the_highest_filled_state_percent": {"S 3p": 60, "Sn 5s": 29, "Sn 5p": 8, "the rest": 2}, "shares_of_the_lowest_empty_state_percent": {"Sn 5p": 62, "S 3p": 11, "Sn 5s": 5, "Ga 4p": 4, "Ga 4s": 3, "the rest": 15}}, "structure": {"cell": {"a": 12.554, "b": 6.328, "c": 10.973}, "sites": [["Ga", "4a", 0.1815, 0.1546, 0], ["Ga", "4a", 0.2307, 0.6471, 0.1663], ["Sn", "4a", 0.0215, 0.4469, 0.5256], ["Sn", "4a", 0.0377, 0.0496, 0.297], ["S", "4a", 0.0059, 0.1438, 0.0588], ["S", "4a", 0.0597, 0.6469, 0.2416], ["S", "4a", 0.1736, 0.9802, 0.8157], ["S", "4a", 0.2131, 0.4904, 0.6424], ["S", "4a", 0.228, 0.4956, 0.9799]], "relaxed_in": "r²SCAN", "starting_structure": "a measured one from the Crystallography Open Database"}, "ground_state": {"method": "r²SCAN", "program": "our DFT code", "energy_above_hull_meV_per_atom": 0, "magnetic_order": "none"}, "notes_on_the_results": {"notes": ["Part of Ga 4p lies far down, among the s bands, which pull its lower mark down to −13.1 eV, and can pull its centre too, which comes out at −6.59 eV, so neither is given as a value.", "Part of Sn 5p lies far down, among the s bands, which pull its lower mark down to −11.8 eV, and can pull its centre too, which comes out at −3.70 eV, so neither is given as a value."]}, "run_times": {"this_property": ["Our DFT code, r²SCAN single point with density of states (36 atoms, 36 k-points, 225-point k-mesh for the density of states): 2.7 min on 16 vCPUs (AMD EPYC)."]}}